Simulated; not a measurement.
{"formula": "SrPtGe", "space_group": "I4_1md", "property": "band gap", "method": {"name": "HSE06, without phonons or spin–orbit coupling", "program": "dft", "known_error": "In our tests HSE06 closed several narrow gaps, of up to 0.3 eV, and an optical one of 0.75 eV. A zero can also be false where the real crystal has a lower symmetry."}, "values": {"band_gap_eV": 0.0, "band_gap_with_spin_orbit_eV": null}, "structure": {"cell": {"a": 4.482, "c": 14.186}, "sites": [["Sr", "4a", 0, 0, 0], ["Pt", "4a", 0, 0, 0.4104], ["Ge", "4a", 0, 0, 0.583]], "relaxed_in": "r²SCAN", "starting_structure": "a calculated one from the Alexandria database"}, "ground_state": {"method": "r²SCAN", "program": "dft", "energy_above_hull_meV_per_atom": 47, "band_gap_eV": 0.0, "band_gap_with_spin_orbit_eV": 0.0, "magnetic_order": "none"}, "notes_on_the_results": {"notes": ["HSE06 with spin–orbit coupling wasn't run, since so plain a metal would have no gap with it either.", "The remaining notes are on the crystal's structure and ground state.", "The crystal lies 47 meV per atom above another structure of this formula, one from the Materials Project in space group P2_13."]}, "run_times": {"this_property": ["HSE06 single point with band energies (6 atoms, 147 k-points, bands at 6 k-points): 19 s on 16 vCPUs (AMD EPYC)."]}}